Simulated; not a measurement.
{"material": "perovskite BaTiO₃ with 6 Y for Ba and 6 Al for Ti in 8 formula units, with its cations in a quasi-random order, stress-free", "wanted": "its permittivity, soft modes and gap, as a capacitor's dielectric", "series": ["perovskite ATiO₃ with 6 Y for A and 6 Al for Ti in 8 formula units, with its cations in a quasi-random order, stress-free: A changes", "perovskite BaTiO₃ with 6 M for Ba and 6 Al for Ti in 8 formula units, with its cations in a quasi-random order, stress-free: M changes", "perovskite BaTiO₃ with n times 1 Y for Ba and 1 Al for Ti, with its cations in a quasi-random order, stress-free: the share changes"], "method": "Plane-wave PAW DFT in VASP 6.6.1 (a patched build, r10), at 0 K and without spin, in a neutral periodic cell, Ba₂Y₆Ti₂Al₆O₂₄. It has a cutoff of 600 eV, mostly the GW potentials, a correction for Pulay stress, and 8 k-points, moved a quarter of a step off Γ. Its cations' order is the one in that cell whose pair correlations are nearest to a random alloy's. The learned potential PET-MAD searched for distortions from 34 shaken starts, and PBEsol relaxed its lowest 3 minima and went on from the lowest. As the cell repeats, its remaining Ba and Ti atoms form endless rows of sites under 4 Å apart. Each functional relaxed the atoms and the lattice itself, and went on downhill wherever a vibration at Γ was unstable, alone or with a strain, whose stiffness was taken from the learned potential. So only distortions with this cell's period were tried. Force constants are by central differences: along all 117 directions in PBEsol, and along the soft and polar ones (14 in r²SCAN+rVV10 and 12 in the LDA) in the others, with PBEsol's between the rest. Optical permittivities and Born charges are by perturbation theory, which VASP doesn't have for meta-GGAs. So each permittivity that is labelled r²SCAN+rVV10 has that functional's structure and forces, but PBEsol's optical part and Born charges on that structure. For fields of 1 MV/cm, the atoms are relaxed at fixed strain under the field's forces on their zero-field Born charges, with the symmetry that the field leaves. Gaps are on a finer mesh through Γ. A hybrid's is for the r²SCAN+rVV10 structure, as PBEsol's gap there plus the hybrid's change from it on a coarse mesh. The dielectric-dependent hybrid is PBE0 with its share of exact exchange set to 1 over PBEsol's mean optical permittivity there.", "definitions": "Permittivities are relative and at fixed strain, for one domain with classical ions at 0 K, and have no part from moving walls, hopping defects or carriers. a, b and c are the conventional axes of the ideal perovskite structure, as this cell deforms them. Where it shears them, values along a, b and c are along the three perpendicular directions that lie nearest to them. A mean is a third of the trace. A numerical range is for every force constant being 0.1 eV/Å² stiffer or softer, and a permittivity is given as over a value where a direction that carries a dipole is too flat to resolve. The permittivity between two fields is the change in electric displacement over the change in field, each applied to the relaxed cell. An axis's soft mode is the lowest transverse vibration that gives at least a tenth of the ions' permittivity along it, or else the one that gives most. Where several give about a tenth, a slight change in the forces can change which that is. A negative frequency is an imaginary one. A polar distortion is one that allows a polarisation which the ions on their ideal sites wouldn't, and may be only a dopant's off-centring. Shifts are from the nearest ideal sites, less the anions' mean shift. Their polarisation has no part from the electrons, and includes that of the atoms that move around a dopant or vacancy, which isn't ferroelectricity. Space groups hold within 0.012 Å, and coordinations are Hoppe's effective ones. A cell's framework is the bonds of the cations on Ti's sites, up to 1.3 times each one's mean length. The cell counts as its phase while it keeps most of the ideal framework's bonds, gains few others, and keeps roughly its shape, so it may be tilted, distorted, or rebuilt around a dopant.", "known_errors": ["Against measurements, where the first method is judged by marks that were set beforehand. In these checks alone, a cell with any polar distortion counts as having a 1/ε of 0, since none of the measured crystals is ferroelectric.", "1/ε of zirconates, hafnates, scandates and like perovskites at room temperature, in r²SCAN+rVV10, PBEsol and the LDA: 22 values are off by a mean 10%, 13% and 11%, or with signs −2.5%, −8% and −2.3% (mark 20%). That passes.", "1/ε between undoped oxides or their axes, in r²SCAN+rVV10, PBEsol and the LDA: 20 changes are off by 23%, 24% and 26% of their mean size (mark 50%); the sign is right in 20, 20 and 20 of 20 (mark 80%). That passes. Scored again afterwards, with each polar cell's own permittivity: 20 changes are off by 24%, 26% and 26% of their mean size; the sign is right in 20, 19 and 20 of 20.", "1/ε with doping or alloying, in rutile, perovskites and MgO, where Al in rutile has only a sign, in r²SCAN+rVV10, PBEsol and the LDA: 7 changes are off by 132%, 122% and 136% of their mean size (mark 50%); the sign is right in 8, 5 and 7 of 10 (mark 80%). That misses. Scored again afterwards, with each polar cell's own permittivity: 7 changes are off by 62%, 72% and 63% of their mean size; the sign is right in 8, 6 and 7 of 10.", "The permittivity in a field has no check against measurements for such oxides.", "Undoped oxides' soft modes at room temperature, in r²SCAN+rVV10, PBEsol and the LDA: 11 values are off by a mean 17%, 27% and 15%, or with signs −14%, −27% and −9% (mark 15%). That misses.", "Undoped oxides' lattice constants at room temperature, in r²SCAN+rVV10, PBEsol and the LDA: 12 values are off by a mean 0.2%, 0.3% and 1.2%, or with signs −0.2%, −0.3% and −1.2% (mark 0.5%). That passes.", "Undoped oxides' optical permittivity, which for the first method is PBEsol's on its structure, in r²SCAN+rVV10, PBEsol and the LDA: 7 values are off by a mean 15%, 16% and 15%, or with signs 15%, 16% and 15% (mark 10%). That misses.", "Undoped oxides' gaps, mostly optical ones, in HSE06, the dielectric-dependent hybrid, r²SCAN+rVV10, PBEsol and the LDA: 18 values are off by a mean 8%, 6%, 29%, 42% and 40%, or with signs −2.6%, 3.0%, −29%, −42% and −40% (mark 10%); 11 changes are off by 38%, 20%, 38%, 48% and 43% of their mean size (mark 50%); the sign is right in 10, 11, 10, 9 and 10 of 11 (mark 80%). That passes.", "A ferroelectric cell's permittivity is that of one frozen domain. So a dopant or strain that makes it more polar can lower it here, and yet raise it at room temperature, by bringing the Curie point nearer. No such permittivity has a check against measurements.", "A finer k-mesh moved a soft mode's force constant by up to 0.1 eV/Å² in rutile, anatase and SrTiO₃, which is about 3% of a permittivity of 100, and 30% of one of 1,000. Equivalent axes can differ by as much. Four cases were repeated whole on finer meshes, which moved their gaps by under 1%.", "In the first 63 repeats in Quantum ESPRESSO, with other potentials, PBEsol's 1/ε differed by a median 3%. Soft crystals differed more: KTaO₃'s permittivity was about 330 here and 2,500 there, and BaO's 109 and 75.", "A doped cell is one arrangement, and not an average over them. So the arrangement, and the cell's shape, can decide the sign of a change, and of a trend with the share.", "The learned potential slightly favours polar forms. Of the first 135 cells that were searched again from another seed, two ended lower, by 1 and 4 meV per formula unit. "], "doubts": ["Some of these results are doubtful; see the notes after them."], "static_permittivity_along_a_b_c": {"r²SCAN+rVV10": [29.1, 59.5, 29.1], "PBEsol": [30.2, 41.2, 30.2], "LDA": [28.1, 41.7, 28.1]}, "principal_static_permittivities": {"r²SCAN+rVV10": [27.4, 29.9, 60.6], "PBEsol": [28.0, 31.5, 42.2], "LDA": [26.3, 29.1, 42.4]}, "optical_permittivity_along_a_b_c": {"PBEsol on the r²SCAN+rVV10 structure": [4.81, 4.88, 4.81], "PBEsol": [4.78, 4.85, 4.78], "LDA": [4.76, 4.84, 4.76]}, "along b (the most polarisable axis in PBEsol)": {"static_permittivity's_numerical_range": {"r²SCAN+rVV10": [54.1, 67.4], "PBEsol": [39.5, 43.3], "LDA": [39.5, 44.4]}, "permittivity_between_fields_of_±1_MV_per_cm": {"r²SCAN+rVV10": 64.8, "PBEsol": 42.2, "LDA": 43.1}, "polarisation_gained_in_each_field_uC_per_cm2": {"r²SCAN+rVV10": [6.91, 4.4], "PBEsol": [4.01, 3.29], "LDA": [4.16, 3.29]}, "energy_stored_in_each_field_J_per_cm3": {"r²SCAN+rVV10": [3.82, 2.08], "PBEsol": [2.08, 1.61], "LDA": [2.18, 1.6]}}, "soft_mode_along_a_b_c_per_cm": {"r²SCAN+rVV10": [231, 53, 231], "PBEsol": [218, 69, 218], "LDA": [231, 65, 231]}, "its_share_of_the_ions'_permittivity": {"r²SCAN+rVV10": [0.07, 0.58, 0.07], "PBEsol": [0.08, 0.3, 0.08], "LDA": [0.08, 0.39, 0.08]}, "the_cell's_lowest_and_highest_optical_vibration_per_cm": {"PBEsol": [69, 783]}, "gap_eV": {"r²SCAN+rVV10": 3.23, "PBEsol": 2.91, "LDA": 2.91, "HSE06": 4.45, "dielectric-dependent hybrid": 4.81}, "dielectric-dependent_hybrid's_share_of_exact_exchange": 0.207, "space_group": {"r²SCAN+rVV10": "Cc, with a polar distortion", "PBEsol": "Cc, with a polar distortion", "LDA": "Cc, with a polar distortion"}, "a_b_c_A": {"r²SCAN+rVV10": [3.78, 3.748, 3.78], "PBEsol": [3.777, 3.756, 3.777], "LDA": [3.745, 3.723, 3.745]}, "angles_deg": {"r²SCAN+rVV10": [90.2, 90.1, 89.8], "PBEsol": [90.2, 90.1, 89.8], "LDA": [90.3, 90.1, 89.7]}, "volume_per_formula_unit_A3": {"r²SCAN+rVV10": 53.56, "PBEsol": 53.58, "LDA": 52.22}, "mean_polar_shift_of_Ti_along_a_b_c_A": {"r²SCAN+rVV10": [-0.034, -0.009, 0.034], "PBEsol": [-0.033, -0.03, 0.033], "LDA": [-0.032, -0.02, 0.032]}, "mean_angle_at_the_anions_that_join_octahedra_deg": {"r²SCAN+rVV10": 158.7, "PBEsol": 157.5, "LDA": 157.8}, "what_explains_them_in_r²SCAN+rVV10": {"by_element": {"Ba": {"mean_bond_A": 2.745, "shortest_bond_A": 2.564, "coordination": 10.9, "largest_shift_A": 0.06, "mean_PBEsol_born_charge_along_a_b_c_e": [2.91, 2.77, 2.91]}, "Y": {"mean_bond_A": 2.431, "shortest_bond_A": 2.257, "coordination": 8.3, "largest_shift_A": 0.27, "mean_PBEsol_born_charge_along_a_b_c_e": [4.04, 4.06, 4.04]}, "Al": {"mean_bond_A": 1.912, "shortest_bond_A": 1.873, "coordination": 6.0, "largest_shift_A": 0.07, "mean_PBEsol_born_charge_along_a_b_c_e": [3.24, 2.94, 3.24]}, "Ti": {"mean_bond_A": 1.943, "shortest_bond_A": 1.912, "coordination": 6.0, "largest_shift_A": 0.05, "mean_PBEsol_born_charge_along_a_b_c_e": [5.17, 6.61, 5.17]}, "O": {"largest_shift_A": 0.51, "mean_PBEsol_born_charge_along_a_b_c_e": [-2.49, -2.53, -2.49]}}, "framework's_bonds": {"ideal": 48, "lost": 0, "new": 0}, "valence_edge": {"over_the_mean_potential_at_the_oxygen_cores_eV": 121.96, "elements'_shares": {"O": 0.91, "Y": 0.07}}, "conduction_edge": {"over_the_mean_potential_at_the_oxygen_cores_eV": 125.19, "elements'_shares": {"Ti": 0.83, "O": 0.14}}}, "changes": {"from": "perovskite BaTiO₃, stress-free", "1000 over the mean static permittivity": {"r²SCAN+rVV10": 5.0, "PBEsol": 11.6, "LDA": 19.5, "methods_agree_on_the_sign": "yes"}, "the permittivity between fields of ±1 MV/cm along the most polarisable axis": {"r²SCAN+rVV10": 11.4, "PBEsol": -24.2, "LDA": -215.9, "methods_agree_on_the_sign": "no"}, "the gap, in eV": {"r²SCAN+rVV10": 0.48, "PBEsol": 0.59, "LDA": 0.78, "HSE06": 0.58, "dielectric-dependent hybrid": 0.93, "methods_agree_on_the_sign": "yes"}}, "r²SCAN+rVV10_structure": {"cell_A": [[7.56, 0.014, -0.004], [0.014, 7.497, -0.014], [-0.004, -0.014, 7.56]], "fractional_positions": {"Ba": "0.0059 0.9948 0.9987; 0.0013 0.4948 0.9941", "Y": "0.0099 0.9687 0.5145; 0.0173 0.5029 0.5076; 0.4924 0.0029 0.9827; 0.4944 0.0281 0.5074; 0.4855 0.4687 0.9901; 0.4926 0.5281 0.5056", "Al": "0.2546 0.2491 0.2570; 0.2519 0.2507 0.7420; 0.2577 0.7516 0.2540; 0.2580 0.7507 0.7481; 0.7460 0.2516 0.7423; 0.7430 0.7491 0.7454", "Ti": "0.7467 0.2493 0.2558; 0.7442 0.7493 0.2533", "O": "0.2524 0.2374 0.9998; 0.0016 0.2893 0.2868; 0.2189 0.0012 0.2928; 0.2946 0.2807 0.4996; 0.9990 0.2698 0.7053; 0.2391 0.0015 0.7156; 0.2947 0.7698 0.0010; 0.0026 0.7224 0.2482; 0.3028 0.5010 0.2369; 0.2261 0.7171 0.5006; 0.0002 0.7374 0.7476; 0.2844 0.5015 0.7609; 0.7518 0.2224 0.9974; 0.4983 0.1910 0.2257; 0.7845 0.0009 0.3079; 0.6979 0.2927 0.5004; 0.4994 0.2171 0.7739; 0.7631 0.0010 0.6972; 0.7132 0.7893 0.9984; 0.4996 0.7927 0.3021; 0.6921 0.5009 0.2155; 0.7743 0.6910 0.5017; 0.5004 0.7807 0.7054; 0.7072 0.5012 0.7811"}}, "notes_on_the_results": {"doubts": ["The functionals differ more than twofold on the polarisation of its ions' shifts, so their static permittivities are for different states.", "In r²SCAN+rVV10, PBEsol and the LDA the cell is polar, so its permittivity may be a frozen ferroelectric's, and far from that at room temperature."]}, "run_times": ["a search with the learned potential PET-MAD, 3 runs (20 to 40 atoms): 81 to 149 s each on 16 vCPUs (AMD EPYC, Intel Xeon).", "PBEsol relaxation in VASP, 4 runs (40 atoms): 198 to 241 s each on 32 vCPUs (AMD EPYC).", "PBEsol forces on displaced atoms in VASP, 7 runs (40 atoms): 906 to 2,290 s each on 32 vCPUs (AMD EPYC, Intel Xeon).", "r²SCAN+rVV10 relaxation in VASP (40 atoms): 1,222 s on 32 vCPUs (AMD EPYC).", "PBEsol permittivity and Born charges by perturbation theory in VASP, 2 runs (40 atoms): 1,134 to 1,217 s each on 32 vCPUs (AMD EPYC).", "r²SCAN+rVV10 forces on displaced atoms in VASP, 5 runs (40 atoms): 612 to 957 s each on 32 vCPUs (AMD EPYC, Intel Xeon).", "r²SCAN+rVV10 relaxation under constant forces in VASP, 3 runs (40 atoms): 657 to 2,122 s each on 32 vCPUs (AMD EPYC).", "r²SCAN+rVV10 levels on a fine mesh in VASP (40 atoms): 425 s on 32 vCPUs (AMD EPYC).", "PBEsol relaxation under constant forces in VASP, 2 runs (40 atoms): 333 to 392 s each on 32 vCPUs (AMD EPYC).", "PBEsol levels on a fine mesh in VASP, 2 runs (40 atoms): 338 to 389 s each on 32 vCPUs (AMD EPYC).", "LDA relaxation in VASP (40 atoms): 310 s on 32 vCPUs (AMD EPYC).", "LDA forces on displaced atoms in VASP, 2 runs (40 atoms): 161 to 843 s each on 32 vCPUs (AMD EPYC).", "LDA permittivity and Born charges by perturbation theory in VASP (40 atoms): 1,046 s on 32 vCPUs (AMD EPYC).", "LDA relaxation under constant forces in VASP, 2 runs (40 atoms): 159 to 339 s each on 32 vCPUs (AMD EPYC, Intel Xeon).", "LDA levels on a fine mesh in VASP (40 atoms): 397 s on 32 vCPUs (AMD EPYC).", "HSE06 single point in VASP, 3 runs (20 to 40 atoms): 238 to 596 s each on 32 vCPUs (AMD EPYC).", "dielectric-dependent hybrid single point in VASP (40 atoms): 801 s on 32 vCPUs (AMD EPYC).", "PBEsol relaxation in VASP, 6 runs (20 atoms): 72 to 265 s each on 16 vCPUs (AMD EPYC, Intel Xeon).", "PBEsol forces on displaced atoms in VASP, 4 runs (20 atoms): 243 to 845 s each on 16 vCPUs (AMD EPYC, Intel Xeon).", "r²SCAN+rVV10 relaxation in VASP, 2 runs (20 atoms): 420 to 628 s each on 16 vCPUs (AMD EPYC).", "PBEsol permittivity and Born charges by perturbation theory in VASP, 2 runs (20 atoms): 324 to 1,120 s each on 16 vCPUs (AMD EPYC, Intel Xeon).", "r²SCAN+rVV10 forces on displaced atoms in VASP, 4 runs (20 atoms): 353 to 859 s each on 16 vCPUs (AMD EPYC, Intel Xeon).", "LDA relaxation in VASP, 2 runs (20 atoms): 111 to 174 s each on 16 vCPUs (AMD EPYC, Intel Xeon).", "LDA forces on displaced atoms in VASP, 2 runs (20 atoms): 150 to 547 s each on 16 vCPUs (AMD EPYC, Intel Xeon).", "PBEsol levels on a fine mesh in VASP, 2 runs (20 atoms): 95 to 291 s each on 16 vCPUs (AMD EPYC)."]}